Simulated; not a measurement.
{"formula": "Mg31ZnO32", "space_group": "Pm-3m", "property": "relaxed structure and formation energy", "method": {"name": "r²SCAN", "program": "dft", "known_error": "On oxides and halides in our tests, it missed measured formation enthalpies by 0.07 eV per atom and volumes by 1% on average. Its competing phases and elements may have used any of our builds. Put on one zero, their energies agreed within 0.13 meV per atom in nine of ten, but about one magnetic run in fifty ended in another state."}, "notes": ["A learned potential took the relaxation's first steps, and DFT finished it. No distortion of lower symmetry was looked for, except any that an order of spins or orbitals brings, so the crystal may be unstable against one.", "The hull is built from a list of measured and predicted phases of these elements, in the same method. Most of those were relaxed by a learned potential and then loosely by DFT, which in a few left the potential's cell as it was.", "A label such as Mg1 counts that element's sites, in the structure's order.", "The formation energy is relative to hcp Mg, hcp Zn and O₂ molecules.", "Our list of phases has no other structure of this formula, so none was compared.", "The gap in r²SCAN is typically 20 to 30% too narrow, by our tests."], "caution": "Some of these results are doubtful; see the notes after them.", "values": {"formation_energy_eV_per_atom": -2.928, "energy_above_hull_meV_per_atom": 3, "cohesive_energy_eV_per_atom": 5.2, "band_gap_eV": 5.35, "density_g_per_cm3": 3.71, "volume_Å3_per_atom": 9.3, "magnetic_order": "none", "dimensions_of_bonding": 3, "is_polar": false, "nearest_neighbours_Å": {"Mg–O": 2.08, "Zn–O": 2.13}, "neighbours": {"Mg1, Mg2, Mg3, Mg4 and Mg5": "6 O at 2.08 to 2.11 Å [MgO₆ octahedron]", "Zn": "6 O at 2.13 Å [ZnO₆ octahedron]", "O1, O3 and O4": "6 Mg at 2.10 to 2.11 Å", "O2": "5 Mg (1 at 2.08 and 4 at 2.10 Å) and 1 Zn at 2.13 Å"}, "shortest_distances_of_other_pairs_Å": {"Mg–Mg": 2.97, "Mg–Zn": 2.97}, "lowest_mixture_of_other_formulas": [{"formula": "MgO", "space_group": "Fm-3m", "share_of_atoms": 0.969, "formation_energy_eV_per_atom": -2.973, "structure_is_from": "the Materials Project"}, {"formula": "ZnO", "space_group": "P6_3mc", "share_of_atoms": 0.031, "formation_energy_eV_per_atom": -1.636, "structure_is_from": "the Materials Project"}], "energy_above_that_mixture_meV_per_atom": 3}, "structure": {"cell": {"a": 8.413}, "sites": [["Mg", "1a", 0, 0, 0], ["Mg", "3c", 0, 0.5, 0.5], ["Mg", "3d", 0.5, 0, 0], ["Mg", "12i", 0, 0.2501, 0.2501], ["Mg", "12j", 0.5, 0.2501, 0.2501], ["Zn", "1b", 0.5, 0.5, 0.5], ["O", "6e", 0.2499, 0, 0], ["O", "6f", 0.2472, 0.5, 0.5], ["O", "8g", 0.2502, 0.2502, 0.2502], ["O", "12h", 0.2498, 0.5, 0]], "relaxed_in": "r²SCAN", "before_relaxation": {"source": "a guess, made by putting other elements into another crystal's structure, and relaxing or resizing it with learned potentials", "space_group": "Pm-3m", "cell": {"a": 8.409}, "sites": [["Mg", "1a", 0, 0, 0], ["Mg", "3c", 0, 0.5, 0.5], ["Mg", "3d", 0.5, 0, 0], ["Mg", "12i", 0, 0.2501, 0.2501], ["Mg", "12j", 0.5, 0.2501, 0.2501], ["Zn", "1b", 0.5, 0.5, 0.5], ["O", "6e", 0.2499, 0, 0], ["O", "6f", 0.2473, 0.5, 0.5], ["O", "8g", 0.2503, 0.2503, 0.2503], ["O", "12h", 0.2498, 0.5, 0]]}}, "notes_on_the_results": {"notes": ["Through their 6 O, Mg1, Mg3 and Mg4 each share edges with 12 Mg, and corners with 6 Mg (Mg–O–Mg 180°). Through its 6 O, Mg2 shares edges with 12 Mg, and corners with 4 Mg (Mg–O–Mg 180°) and 2 Zn. Through its 6 O, Mg5 shares edges with 11 Mg and 1 Zn, and corners with 6 Mg (Mg–O–Mg 179 to 180°). Through its 6 O, Zn shares edges with 12 Mg, and corners with 6 Mg.", "The relaxed crystal is itself among the listed phases, one built by analogy with a form of Mg₃₀CdZnO₃₂.", "No moments survive from a start with parallel spins.", "Whether the band gap is direct is left open, since the calculated cell is nearly 32 copies of a smaller one, whose bands it folds together."]}, "run_times": {"relaxation_and_ground_state": ["The learned potential PET-MAD, first guess at the structure, which DFT may not use (64 atoms): 12 s on 4 vCPUs (AMD EPYC).", "r²SCAN single point, 2 runs (64 atoms): 13 s (3×3×3 k-mesh, spin-polarised) and 13 s (5×5×5 k-mesh) on 16 vCPUs (AMD EPYC).", "r²SCAN relaxation (64 atoms, 3×3×3 k-mesh, 4 steps): 12 s on 16 vCPUs (AMD EPYC).", "r²SCAN single point with band energies, 2 runs (64 atoms, 3×3×3 k-mesh): 17 s (bands at 20 k-points) and 21 s (bands at 26 k-points) on 16 vCPUs (AMD EPYC).", "Together these used 21 vCPU-minutes."]}}